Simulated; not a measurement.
{"formula": "Ca2Pd3Sb2", "space_group": "C2/m", "property": "Bader charges", "method": {"name": "r²SCAN, with Bader's analysis of the density", "program": "our DFT code", "known_error": "In our tests on over 100 crystals, our DFT code's and VASP's mean charges of an element differed by 0.01 e in the median, and by about 0.3 e at most, in perchlorates, where our DFT code's match a calculation with all the electrons."}, "notes": ["Sites are numbered by element in the order of the structure's list, and are given only where an element's atoms differ by 0.05 e or more.", "A Bader charge is not an oxidation state: in a salt it's usually smaller, and in an alloy it also counts how the atoms share the space.", "Our own script averages the atoms' charges, and gives any maximum of the density on a bond between two like atoms of a non-metal or metalloid to those atoms.", "Electrons between the atoms, as in an electride, count as an atom's unless the density has a maximum there.", "The values leave out spin–orbit coupling."], "values": {"mean_charges_e": {"Ca": 1.4, "Pd": -0.66, "Sb": -0.41}, "charges_of_unlike_sites_e": {"Pd1": -0.54, "Pd2": -0.72}, "mean_basin_volumes_Å3": {"Ca": 14.1, "Pd": 22.8, "Sb": 27.9}}, "structure": {"cell": {"a": 10.883, "b": 4.356, "c": 6.961, "beta": 112.6}, "sites": [["Ca", "4i", 0.3659, 0, 0.247], ["Pd", "2a", 0, 0, 0], ["Pd", "4i", 0.1153, 0, 0.4351], ["Sb", "4i", 0.351, 0, 0.7697]], "relaxed_in": "r²SCAN", "starting_structure": "a calculated one from the Alexandria database"}, "ground_state": {"method": "r²SCAN", "program": "our DFT code", "energy_above_hull_meV_per_atom": 91, "magnetic_order": "none"}, "run_times": {"this_property": ["Our DFT code, r²SCAN single point with Bader charges (7 atoms, 576 k-points): 45 s on 4 vCPUs (Intel Xeon)."]}}